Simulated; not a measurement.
{"formula": "ZrGe2", "space_group": "Cmcm", "property": "dilute substitutional solute", "of": {"solute": "Ga"}, "method": {"name": "r²SCAN supercell, relaxed in a fixed cell and corrected for its strain", "program": "dft", "known_error": "In pure non-magnetic metals, plain r²SCAN missed 22 measured heats of solution by 0.13 eV on average and up to 0.5, 32 changes of volume by 0.6 Å³ and up to 3.8, with transition metals' the worst, and 18 bindings with a vacancy by 0.07 eV and up to 0.2, and all three heats at saturation were 0.3 to 0.7 eV too high; no compound was checked."}, "notes": ["One atom of Ga took the place of one of Ge or Zr in a supercell of 54 atoms that repeats every 9.5 Å, and the atoms were relaxed in the fixed cell. Each of three unlike sites was calculated.", "An element's sites are numbered in the order in which the structure lists them."], "structure": {"cell": {"a": 3.815, "b": 15.235, "c": 3.77}, "sites": [["Zr", "4c", 0, 0.1062, 0.25], ["Ge", "4c", 0, 0.4425, 0.25], ["Ge", "4c", 0, 0.7496, 0.25]], "relaxed_in": "r²SCAN", "starting_structure": "a measured one from the Crystallography Open Database"}, "values": {"replaces": "Ge", "site": ["Ge", "4c", 0, 0.7496, 0.25], "heat_of_solution_from_its_element_eV": -0.4, "chemical_potential_of_the_replaced_atom_for_that_heat_from_its_element_eV": -0.13, "heat_of_solution_at_saturation_eV": -0.13, "change_of_volume_Å3_per_solute_atom": -1.6}, "ground_state": {"method": "r²SCAN", "program": "dft", "energy_above_hull_meV_per_atom": 0, "magnetic_order": "none"}, "notes_on_the_results": {"notes": ["Its heat of solution on Ge2 is −0.40 eV, counted from α-Ga (space group Cmce), so dissolving it gives off heat. That is for the growth of the host that favours the solute most, with a chemical potential, counted from the element at 0 K, of −0.13 eV for Ge, in equilibrium with solid ZrGe from the Materials Project. The heat would be −0.38 eV on Ge1 and 2.17 eV on Zr, in the growth that favours each. So those differences needn't be site preferences. The Ga prefers the site of Ge2 to that of Zr by 2.83 eV where the host is grown poorest in Ge, and the site of Ge2 to that of Zr by 2.45 eV where it is poorest in Zr. At saturation the heat on Ge2 is −0.13 eV, with chemical potentials, counted from the elements at 0 K, of −0.14 eV for Ga and 0.00 eV for Ge, in equilibrium with solid Zr₄GaGe₇ (structure by analogy). That heat depends on how stable solid Zr₄GaGe₇ really is, for which only a predicted structure was used. With little or no cost even then, it may dissolve far beyond the dilute limit, or form a compound that isn't listed.", "With the Ga on Ge2, relaxing moves the nearest atoms: 4 Ge by 0.03 Å inwards; 4 Zr by 0.03 Å outwards. The Ga stays on the site, and as nearest neighbours has 4 Ge at 2.65 Å and 4 Zr at 2.92 Å. By the cell's stress and the host's bulk modulus, each atom of Ga would shrink the crystal by 1.6 Å³, or 9% of a mean atom's volume. This state has no moments, and no run started with one on the solute.", "On Ge1 the Ga would change the volume by −0.9 Å³, and has 2 Ge at 2.53 Å and 4 Zr at 2.80 Å. On Zr it would change the volume by +3.9 Å³, and has 10 Ge at 2.73 to 3.39 Å.", "No site between the atoms was calculated. Each cell was relaxed again after the Ga had been pushed 0.3 Å off its place, so that no symmetry could hold it. That gained no more than 0.02 eV. A lower form may still have been missed. Zero-point motion and the entropy of vibrations are left out."]}, "run_times": {"this_property": ["Choice of a supercell: 3 s on 16 vCPUs (Intel Xeon).", "r²SCAN single point (6 atoms, 1,296 k-points): 17 s on 4 vCPUs (Intel Xeon 6975P-C).", "r²SCAN single point, 2 runs (6 atoms, 1,296 k-points): 18 to 20 s each on 4 vCPUs (AMD EPYC).", "r²SCAN single point, 6 runs (54 atoms): from 37 s (16 k-points, spin-polarised) to 2.0 min (144 k-points) on 16 vCPUs (AMD EPYC), summing to 7.6 min.", "r²SCAN relaxation in a fixed cell, 9 runs (54 atoms, 16 k-points): from 25 s (4 steps) to 73 s (6 steps) on 16 vCPUs (AMD EPYC), summing to 6.1 min.", "Together these used 3.7 vCPU-hours.", "Its runs, timed or not, include those on the perfect crystal, but not any shared ones behind its elements' energies and its competing phases."]}}